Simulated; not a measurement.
{"formula": "CeB6", "space_group": "Pm-3m", "property": "relaxed structure and ground state", "method": {"name": "r²SCAN+rVV10", "program": "dft", "in_general": "The crystal is relaxed with density functional theory in a plane-wave PAW code, using r²SCAN+rVV10, with spin. That is r²SCAN, a meta-GGA functional, with the nonlocal rVV10 term for dispersion forces. DFT starts from a learned potential's guess (PET-MAD or PET-OMat) where that lies near the starting structure, and from the starting structure too where the guess goes far. A few collinear magnetic orders are tried wherever a moment survives, and the relaxation keeps the starting symmetry unless such an order lowers it. All this is at 0 K, for perfectly ordered crystals, without zero-point energy, spin–orbit coupling or a Hubbard U."}, "notes": ["r²SCAN leaves the 4f electron of trivalent Ce at the Fermi level, which can make an insulator a metal. A partly filled 4f shell has several states in r²SCAN, and a calculation can end in one that is up to 0.1 eV per atom above the lowest."], "caution": "Some of these results are doubtful; see the notes after them.", "values": {"volume_Å3_per_atom": 9.99, "density_g_per_cm3": 4.87, "formation_energy_eV_per_atom": -0.58, "cohesive_energy_eV_per_atom": 6.6, "band_gap_eV": 0.0, "magnetic_order": "antiferromagnetic", "net_spin_moment_μB_per_formula_unit": 0.0, "largest_atomic_spin_moment_μB": 0.93}, "structure": {"cell": {"a": 4.12}, "sites": [["Ce", "1a", 0, 0, 0], ["B", "6f", 0.1991, 0.5, 0.5]], "relaxed_in": "r²SCAN+rVV10", "starting_structure": "a measured one from the Crystallography Open Database", "before_relaxation": {"space_group": "Pm-3m", "cell": {"a": 4.141}, "sites": [["Ce", "1a", 0, 0, 0], ["B", "6f", 0.2011, 0.5, 0.5]]}}, "measured": ["Measured at 298 K: a = 4.141 Å (Tanaka and Ōnuki, Acta Crystallographica B, 2002; COD 2103136). The relaxed volume is 1.5% smaller. In the measured cell, the relaxed fractional coordinates put every atom within 0.01 Å of its measured place."], "notes_on_the_results": {"notes": ["Relaxed CeB₆: space group Pm-3m, 7 atoms in the primitive cell, 9.99 Å³ per atom, 4.87 g/cm³", "Neighbours: Ce has 24 B at 3.03 Å. B has 5 B (1 at 1.64 and 4 at 1.75 Å) and 4 Ce at 3.03 Å.", "Formation energy: −0.580 eV per atom, from fcc Ce (space group Fm-3m) and α-rhombohedral B (space group R-3m).", "Magnetism: antiferromagnetic, with no net moment. Spins are opposed in 2/3 of the Ce–Ce pairs at 4.12 Å and in 2/3 at 5.83 Å. The spins form alternating (110) layers, 2.9 Å apart. The moments within atomic spheres, whose radii are about 0.4 of each atom's shortest bond and so grow with it, are Ce ±0.93 μB.", "This is the lowest state found from five collinear starts. On the structure to which parallel spins first relaxed, rougher runs with fewer k-points give the states these energies in meV per Ce, by the share of Ce–Ce pairs that are opposed: this order (2/3 at 4.11 Å), −152; 1/3 at 4.11 Å, −126; all at 4.11 Å, −37; parallel, 0. With each relaxed and with the full k-points, this state lies 22 meV per Ce below parallel spins. The list leaves out the state without moments, which lies at +42.", "Parallel spins gain 111 meV per Ce in another structure, to which an opposed order led, and the comparison allows for that. Much of that gain may come from another filling of the f orbitals, and not from the atoms' moves.", "The list is from before parallel spins gained 111 meV per Ce, so its differences hold much of that gain, and aren't couplings of the spins.", "Band gap (r²SCAN+rVV10): none, so it is a metal. The density of states at the Fermi level, averaged over about 0.1 eV, is 0.34 per eV per atom."]}, "run_times": {"this_calculation": ["r²SCAN+rVV10 single point, 9 runs: from 9 s (7 atoms, 500 k-points, light settings) to 75 s (14 atoms, 250 k-points, spin-polarised, light settings) on 4 vCPUs (Intel Xeon), summing to 5.1 min.", "r²SCAN+rVV10 single point, 2 runs (14 atoms, 576 k-points, spin-polarised): 36 to 38 s each on 16 vCPUs (Intel Xeon).", "r²SCAN+rVV10 relaxation, 3 runs (spin-polarised): from 18 s (7 atoms, 9×9×9 k-mesh, 4 steps) to 54 s (14 atoms, 300 k-points, 5 steps) on 16 vCPUs (Intel Xeon), summing to 1.7 min.", "r²SCAN+rVV10 single point with band energies (14 atoms, 576 k-points, bands at 163 k-points, spin-polarised): 23 s on 16 vCPUs (Intel Xeon).", "Together these used 74 vCPU-minutes."]}}